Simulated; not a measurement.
{"formula": "Ba3TlBr", "space_group": "P2_1/m", "property": "lattice thermal conductivity", "of": {"temperature_K": 600}, "method": {"name": "the phonons' Boltzmann equation with three-phonon, four-phonon and isotope scattering but none by electrons or spins, and wave-like tunnelling between branches, on forces from r²SCAN+rVV10", "program": "The DFT code, phono3py 4.13 and FourPhonon 1.3, with our own scripts for the force constants", "known_error": "In our tests near 300 K, some in PBEsol, crystals that were too anharmonic for this method or had imaginary modes came out at 0.3 to 4 times the measured value."}, "notes": ["The crystal is taken as perfectly ordered, and any mixing of its elements on one kind of site, as in a solid solution, would usually lower the conductivity, and greatly if their masses differ widely.", "An element's sites are numbered in the order in which the structure lists them.", "The supercells' electrons are smeared by 0.2 eV, which weakens any anomaly that comes from the Fermi surface.", "Wavevectors q are in the reciprocal axes of the conventional cell.", "The vibrations are calculated without spin–orbit coupling, which can shift them with such heavy atoms.", "The remaining notes are on the crystal's structure and ground state.", "r²SCAN+rVV10 can give a metal moments that are too large, or that the real one lacks, and can choose the wrong order."], "caution": "Some of these results are doubtful; see the notes after them.", "values": {"conductivity_W_per_m_K": null}, "structure": {"cell": {"a": 9.679, "b": 4.781, "c": 9.733, "beta": 105.17}, "sites": [["Ba", "2e", 0.0633, 0.25, 0.2608], ["Ba", "2e", 0.3189, 0.25, 0.9771], ["Ba", "2e", 0.6129, 0.25, 0.3821], ["Tl", "2e", 0.6689, 0.25, 0.7596], ["Br", "2e", 0.1364, 0.25, 0.6255]], "relaxed_in": "r²SCAN+rVV10", "starting_structure": "a calculated one from the Alexandria database"}, "ground_state": {"method": "r²SCAN+rVV10", "program": "dft", "energy_above_hull_meV_per_atom": 12, "magnetic_order": "ferrimagnetic", "kind_of_order_is_decided_in_this_method": false}, "notes_on_the_results": {"notes": ["The conductivity isn't settled, since in displacements as large as thermal motion's at 600 K the cubic forces are 38.8% of the harmonic ones, and we trust force constants of the lattice at rest only up to 30%. The fitted force constants give no imaginary phonon.", "Its phonons' widths are on average 9.9% of their frequencies, where we trust this perturbation theory only up to 8%. Without four-phonon scattering, whose calculated rates are unsure once they are so high, the mean width would be 6.4%. The solution itself came to 0.30 W/(m K), as a mean over directions. That and the figures below may be far off, and count as no values. In our tests, crystals that were too anharmonic mostly came out at 0.4 to 0.9 times their measured conductivities, but CuI at 4 times. The force constants were fitted to the forces in 140 randomly displaced supercells, without the long-range forces of Born charges, which need a gap.", "By direction, the solution came to 0.29 W/(m K) along a, 0.34 along b and 0.28 along c, and its principal values are 0.23, 0.31 and 0.34. The lowest lies 32° from the normal to a and b.", "The forces are those of the ferrimagnetic state that was calculated, at 0 K. Heat that the spins carry is left out, and so is their scattering of phonons. That scattering would lower the lattice's part, above all where the spins are disordered. In r²SCAN+rVV10 the crystal has no gap, or one of under 0.1 eV. Heat that electrons carry, which is most of a good metal's, is left out, and so is their scattering of phonons. In our test, InAs, InSb and black phosphorus, whose calculated gaps are under 0.1 eV, came within 13% of their measured conductivities. Cu, TiC and θ-TaN came within 15% of the lattice's part in published calculations that have that scattering, but W was 4 times as high. Al was about 2 to 3.5 times as high as published even without it. TiN, HfN, TaC and NbC, which were checked for their high values, were 4 to 9 times as high as published lattice parts.", "The heat capacity is 0.95 MJ/(m³ K). In displacements as large as classical thermal motion's, the cubic forces are 39% of the harmonic ones. The strongest bonds set that figure, which says little of a loosely held atom. Over all the modes, most of which carry little heat, the phonons' widths are on average 9.9% of their frequencies, and would be 6.4% without four-phonon scattering. Four-phonon collisions make 13% of the scattering of those that carry the heat.", "Half of the heat is carried by phonons below 21 cm⁻¹, and nine tenths below 59, in a spectrum that reaches 106. Half is carried by free paths of over 4.2 nm, in modes that hold 1.5% of the heat capacity. Half is carried by phonons that are faster than 1.2 km/s, and half by those that live longer than 3.4 ps. These medians follow whichever modes still carry the heat, so more scattering can raise them.", "By frequency, in steps of 10 cm⁻¹ from zero, the shares of the heat are 16, 32, 21, 11, 6, 5 and 5%, with 5% above 70. By branch, counted from the lowest at each wavevector, the first 6 carry 22, 22, 25, 6, 4 and 2%, and the other 24 together 19%.", "These are the 8 modes with the largest shares of the heat on this mesh of 833 wavevectors, each with its number of equivalent wavevectors, its frequency, speed and lifetime, and their joint share: branch 3 at q = (1/7, 0, 0), ×2, 10 cm⁻¹, 2.0 km/s, 23 ps, 2.2%; branch 3 at q = (1/7, 0, −1/7), ×2, 14 cm⁻¹, 2.2 km/s, 19 ps, 2.2%; branch 3 at q = (0, 1/17, 1/7), ×4, 15 cm⁻¹, 2.2 km/s, 11 ps, 2.1%; branch 2 at q = (0, 0, 1/7), ×2, 7 cm⁻¹, 1.3 km/s, 41 ps, 1.7%; branch 3 at q = (0, 1/17, 0), ×2, 9 cm⁻¹, 2.2 km/s, 18 ps, 1.6%; branch 1 at q = (0, 0, 1/7), ×2, 6 cm⁻¹, 1.1 km/s, 49 ps, 1.5%; branch 1 at q = (0, 1/17, 0), ×2, 5 cm⁻¹, 1.3 km/s, 49 ps, 1.5%; branch 3 at q = (1/7, 1/17, 0), ×4, 18 cm⁻¹, 2.5 km/s, 5.5 ps, 1.3%. The modes nearest Γ also stand for the longer waves that the mesh misses, so their shares, and those of the lowest frequencies, depend on the mesh.", "It would be 11% higher without four-phonon scattering, the same with one isotope of each element, and the same by relaxation times, which treat every collision as resisting the flow. Tunnelling between modes gives 36% of it, or 0.11 W/(m K), which is left out of the shares of the heat above. Our own correction for the longest sound waves, which phono3py's mesh samples poorly, gives 7% of the conductivity. In grains of 100 nm, whose walls scatter every phonon, it is 0.28 W/(m K), or 93% as much. That includes 0.11 W/(m K) of tunnelling, which was calculated again with the walls' scattering added to the modes' widths. Of the heat in those grains, tunnelling aside, half is carried below 23 cm⁻¹ and nine tenths below 62, and the lowest three branches carry 66%. With tunnelling, the conductivity within such a grain is 0.27 W/(m K) along a, 0.33 along b and 0.26 along c. Tunnelling isn't calculated again for the mean values without four-phonon scattering and with one isotope of each element, but is held at 0.11 W/(m K).", "By the fitted force constants, the lowest optical mode at Γ is 30 cm⁻¹, with 53% of its kinetic energy on Tl and 41% on Ba (19% on Ba1 and 12% on Ba3); and the lowest mode of the waves that double the cell, at q = (1/2, 0, 1/2), is 12 cm⁻¹, with 83% of its kinetic energy on Ba (53% on Ba2 and 26% on Ba1) and 14% on Br. Under 40 cm⁻¹ the fit can be off by tens of cm⁻¹, and can hide a weak instability. A mode can be low because its atoms are heavy, so these shares needn't show which atom is held most loosely.", "At 600 K its phonons are strongly damped. Heat then also shifts their frequencies, which is left out, and can change the value by a third or more.", "A separate calculation of its harmonic spectrum, by frozen waves, found no imaginary mode at its own wavevectors."]}, "run_times": {"this_property": ["Drawing of randomly displaced supercells: 2 s on 4 vCPUs (AMD EPYC).", "r²SCAN+rVV10 single point, 146 runs (spin-polarised): from 28 s (30 atoms, 20 k-points) to 10 min (40 atoms, 18 k-points) on 16 vCPUs, summing to 7.3 h.", "phono3py and FourPhonon, phonon Boltzmann transport with three-phonon scattering and randomly sampled four-phonon processes, after a fit of force constants to given forces (10 atoms, 833 three-phonon q-points): 3.9 min on 16 vCPUs (Intel Xeon).", "Together these used 118 vCPU-hours."]}}